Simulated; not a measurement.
{"formula": "V2O3", "space_group": "R-3c", "property": "the elastic constants, and the bulk, shear and Young's moduli", "method": {"name": "small strains, starting from the crystal as relaxed in rev-vdW-DF2", "program": "VASP 6.6.1", "run_in": "rev-vdW-DF2", "as_run": ["VASP strained the relaxed crystal, in rev-vdW-DF2."], "in_general": "The cell is strained slightly along each independent direction, its atoms are relaxed, and the elastic constants are read from the stresses, in the ground state's own method and magnetic order. The moduli are Hill's means for a dense polycrystal at 0 K. They say how a perfect crystal gives at first, and nothing of when it yields or breaks. Our DFT code, VASP or ABINIT gives the forces and stresses, and our own scripts fit the constants to them. Outside our DFT code they also relax the atoms, and they correct VASP's stress for its cutoff.", "caveats": ["The ground state's runs didn't search the filling of the open d or f shell, so a state of lower energy, perhaps with a gap, may have been missed."]}, "notes": ["VASP strained the relaxed crystal, in rev-vdW-DF2."], "values": {"bulk_modulus_in_GPa": 214, "shear_modulus_in_GPa": 98, "Young's_modulus_in_GPa": 254}, "structure": {"cell": {"a": 4.851, "c": 14.236}, "sites": [["V", "12c", 0, 0, 0.1578], ["O", "18e", 0.3219, 0, 0.25]], "relaxed_in": "rev-vdW-DF2", "starting_structure": "a measured one from the Crystallography Open Database"}, "notes_on_the_results": {"notes": ["Elastic constants in GPa (atoms relaxed under strains of about 2%, x along a and y in the plane of a and b, averaged over magnetic domains): C₁₁ = 304, C₁₂ = 133, C₁₃ = 180, C₃₃ = 354, C₄₄ = 136, C₁₄ = −20.9.", "A polycrystal, by Hill's mean: bulk modulus 214 GPa, shear modulus 97.6 GPa, Young's modulus 254 GPa, Poisson's ratio 0.30."]}, "run_times": {"this_calculation": ["The learned potential PET-OMat, finite-difference Hessian to precondition DFT's relaxation, 9 runs (20 atoms): 12 to 13 s each on 4 vCPUs (AMD EPYC), summing to 1.9 min.", "VASP, rev-vdW-DF2 relaxation in a fixed cell for the elastic constants, 9 runs (20 atoms, 770 k-points, spin-polarised): from 61 min (3 steps) to 5.7 h (6 steps) on 32 vCPUs, summing to 26 h.", "Together these used 842 vCPU-hours."]}}